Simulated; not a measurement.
{"formula": "Tl3PbU3Se8", "space_group": "R-3m", "property": "band gap", "method": {"name": "HSE06, without phonons or spin–orbit coupling", "program": "dft", "known_error": "We have no test on such magnets, and in our tests on four magnetic dioxides of actinides HSE06 missed the measured gap by 0.3 eV on average."}, "notes": ["The least direct gap is taken within one spin.", "Spin–orbit coupling, which is left out, may narrow or close this gap.", "In our tests on 186 insulators with lead, it took 0.3 eV off the gap in the median, and up to 1.4.", "HSE06's band edges were sought on its k-mesh, at points where the ground state's bands lie at or near their edges, and where its own levels pointed to a narrower gap. So a place that symmetry doesn't fix is usually taken from those bands, and is only rough.", "HSE06 with spin–orbit coupling isn't set up here for magnets.", "Coordinates of k are in the reciprocal axes of the conventional cell.", "The remaining notes are on the crystal's structure and ground state.", "A partly filled 5f shell has several states in r²SCAN, and a calculation can end in one that is up to 0.1 eV per atom above the lowest, with another gap and another ranking of the magnetic orders.", "The ground state's moments on uranium are the spins alone, without the orbital moments that spin–orbit coupling brings. The real moments on uranium, and their order, may be quite different, or they may vanish.", "r²SCAN puts the filled 5f levels of uranium too high and the empty ones too low, which can close a gap, and then makes its magnetic order unreliable.", "r²SCAN+rVV10 can give a metal moments that are too large, or that the real one lacks, and can choose the wrong order."], "caution": "Some of these results are doubtful; see the notes after them.", "values": {"band_gap_eV": 0.74, "gap_type": "indirect", "valence_top_at": "zone-boundary point k = (0, 0, 1.5)", "conduction_bottom_at": "zone-boundary point k = (0.5, 0, 0.5)", "least_direct_gap_eV": 0.89, "least_direct_gap_at": "near k = (0.2, 0.44, 0.14)", "band_gap_with_spin_orbit_eV": null}, "structure": {"cell": {"a": 8.482, "c": 22.514}, "sites": [["Tl", "9d", 0.5, 0, 0.5], ["Pb", "3a", 0, 0, 0], ["U", "9e", 0.5, 0, 0], ["Se", "6c", 0, 0, 0.2639], ["Se", "18h", 0.1561, 0.8439, 0.5964]], "relaxed_in": "r²SCAN+rVV10", "starting_structure": "a calculated one from the Alexandria database"}, "ground_state": {"method": "r²SCAN+rVV10", "program": "dft", "energy_above_hull_meV_per_atom": 29, "band_gap_eV": 0.0, "band_gap_with_spin_orbit_eV": 0.0, "magnetic_order": "ferromagnetic", "kind_of_order_is_decided_in_this_method": false}, "notes_on_the_results": {"notes": ["Both edges belong to the majority spin.", "HSE06's state is the lower of two that were found with the d or f orbitals filled differently, by 17 meV per atom.", "The structure was relaxed as a metal's, since r²SCAN+rVV10 leaves it no gap.", "The remaining notes are on the crystal's structure and ground state.", "The magnetic order is undecided, since the lowest states are too close to rank with confidence."]}, "run_times": {"this_property": ["HSE06 single point with band energies, 5 runs (15 atoms, 50 k-points, spin-polarised): from 12 min (bands at 5 k-points) to 47 min (bands at 19 k-points) on 32 vCPUs (Intel Xeon), summing to 3.1 h.", "PBEsol+U single point, 2 runs (15 atoms, 9 k-points, spin-polarised): 36 to 58 s each on 4 vCPUs (Intel Xeon).", "PBEsol+U search for the lowest filling of the orbitals (15 atoms, 9 k-points, spin-polarised, light settings): 13 min on 4 vCPUs (Intel Xeon).", "Together these used 101 vCPU-hours."]}}